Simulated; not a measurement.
{"property": "core-level binding energies and their shifts (XPS)", "surface": "bare Mo(110)", "species": "benzaldehyde (benzaldehyde), adsorbed whole. Its O is bonded to 1 Mo of the surface; 7 of its C are each bonded to 1 Mo of the surface.", "structure_from": "r²SCAN+rVV10 in our DFT code relaxed it, after a search with a learned potential. It's the lowest structure found in which the adsorbate stays whole, and its reactions, which may lead lower, weren't searched for. In that functional it lies at -4.69 eV from the clean slab and the free adsorbate.", "series": ["Core levels after adsorption of aldehydes and ketones on bare Mo(110), changing the groups on the carbonyl", "Core levels after adsorption of substituted benzenes on bare Mo(110), changing the substituent", "Core levels after adsorption of benzaldehyde on the close-packed faces of bare metals, changing the metal", "Core levels after adsorption of benzaldehyde on the metals, nitrides and oxides that meet in selective deposition, changing the surface"], "slab": "The slab was cut from the bulk crystal, with 4 atomic layers. The lowest 2 are held at the bulk's places. Here its cell has 64 Mo, O, 7 C and 6 H in all, on 1.12 nm², which makes 0.89 of the added species per nm².", "definition": "A binding energy is the energy that takes one electron out of that atom's core shell, with the other electrons relaxed and the nuclei held, as in the main line of an X-ray photoelectron spectrum (XPS). It counts from the Fermi level. For a shift from a gas, the clean face's work function is added. A shift is this line less the other, so that a positive one is a higher binding energy. Its initial-state part is the change in the depth of the shell's Kohn–Sham level without a hole, and its final-state part is the rest, which is negative where the hole is better screened. Satellites, multiplets and vibrations are left out.", "method": "Plane-wave PAW DFT in VASP 6.6.1, in r²SCAN, RPBE and PBEsol, all on that one structure, with a cutoff of 450 eV, real-space projectors, Gaussian smearing of 0.15 eV, a Γ-centred 3×3 mesh, and the Coulomb kernel cut off across the vacuum. The PAW files are Mo_sv, O, C and H. Each energy is the difference of two self-consistent total energies, with and without the hole (ΔSCF). The hole is spherical and has no spin, and the rest of the core is frozen. The runs have no spin. The electron goes to the Fermi level. Our own classical correction, for a charge and its mirror image with the calculated dipole, takes out the repulsion of the hole's periodic images. Charges are Bader's, from critic2, and count the hole's own. They're only a rough guide to a shift, since a hole makes its atom's basin swell, and the border between two atoms of one element moves easily. So a species' gain of Bader electrons overstates what the hole draws from the slab, most of all where its atom is bonded to the surface. A bond here is a distance within about 0.4 Å of the sum of two covalent radii.", "scale": "The calculation gives only differences, so each functional is made to match one measured line of each element, which no shift depends on: O 1s at 539.9 eV in H2O gas (as given by Ozaki et al., 2016); C 1s at 290.84 eV in CH4 gas (as given by Wang and Chong, 2025); Mo 3d5/2 at 227.9 eV from the Fermi level in molybdenum (as given by the X-Ray Data Booklet).", "known_errors": "Our lab check was on faces of metals, clean and with atoms or small molecules. r²SCAN missed 19 measured shifts of the substrate's own top atoms by 0.07 eV on average, or 20% of their mean size (RPBE by 0.06 eV and PBEsol by 0.06 eV), and by 0.1 at most, and had the right sign in 15 of the 15 of 0.2 eV or more. It missed 34 binding energies by 0.20 eV on average, or 0.05% (RPBE by 0.26 eV and PBEsol by 0.27 eV), and by 0.7 at most. In a change of those from one species or surface to another it missed by 0.29 eV, or 23% of the changes' mean size. That met our own marks. It had no case like this one, with such a species on this sort of substrate, so these values' errors may be larger. On the molecules by which we chose the PAW files, r²SCAN's shifts differed on average from those of all-electron PySCF, whose whole core relaxes, by 0.03 eV for O (2%; 8 molecules; 0.05 eV in the final-state part alone), 0.05 eV for C (1%; 10 molecules; 0.03 eV in the final-state part alone) and 0.17 eV for Mo (3%; 4 molecules; 0.04 eV in the final-state part alone). In tests on Al, Cu or Ru, a line moved by 0.02 eV on average and 0.07 at most with the holes twice as far apart, at the same coverage (6 holes, in PBEsol); by 0.01 eV on average and 0.02 at most with a finer k-mesh (6 holes, in PBEsol); by 0.04 eV on average and 0.14 at most with a cutoff of 600 eV and exact projectors (6 holes, in r²SCAN). At the top of a tall species the holes' distance moved one by 0.11 eV. No thicker slab of a metal was tested. No shift of a surface species from a free molecule was checked against measurements, and such a one also has the error of the face's vacuum level. The lines are for this coverage, and include the field of the species in the other cells. In three PBEsol tests outside metals, a quarter of the coverage moved a line by 0.14 to 0.37 eV, or 14 to 27% of the species' change to the vacuum level. A line also depends on its structure: bonds 0.02 Å shorter moved one molecule's Hf 4f by 0.22 eV.", "substrate": {"about": "Its own lines are of a hole in a supercell of 64 atoms of the bulk crystal, at the slab's calculated lattice. The scales' crystals have lattices of their own, so even a pure metal's line can differ a little from the one that sets its scale.", "binding_energy_eV": {"Mo 3d5/2": {"r²SCAN": 227.9, "RPBE": 227.9, "PBEsol": 227.9}}, "clean_face's_work_function_eV": {"r²SCAN": 4.63, "RPBE": 4.45, "PBEsol": 4.74}, "work_function_with_the_species_in_r²SCAN_eV": 4.04}, "lines": [{"line": "O 1s", "atom": "O1", "which_is": "O in benzaldehyde, bonded to C, and to Mo of the surface", "atoms_like_it_with_itself": 1, "bond_lengths_ang": {"C": [1.36], "surface Mo": [1.98]}, "height_over_the_clean_face's_outermost_heavy_atom_ang": 2.1, "binding_energy_eV": {"r²SCAN": 530.93, "RPBE": 530.94, "PBEsol": 531.09}, "shifts": [{"from": "free benzaldehyde's O bonded to C", "eV": {"r²SCAN": -1.84, "RPBE": -1.92, "PBEsol": -1.67}, "initial-state_part_in_r²SCAN_eV": 1.25, "final-state_part_in_r²SCAN_eV": -3.09}], "in_r²SCAN": {"bader_charge_without_and_with_the_hole_e": [-1.12, -0.72], "species'_gain_of_bader_electrons_with_the_hole": 0.71, "correction_for_the_hole's_images_already_included_eV": 0.0}}, {"line": "C 1s", "atom": "C2", "which_is": "C in benzaldehyde, bonded to H, O and C, and to Mo of the surface", "atoms_like_it_with_itself": 1, "bond_lengths_ang": {"H": [1.11], "O": [1.36], "C": [1.45], "surface Mo": [2.35]}, "height_over_the_clean_face's_outermost_heavy_atom_ang": 2.0, "binding_energy_eV": {"r²SCAN": 285.72, "RPBE": 285.69, "PBEsol": 285.81}, "shifts": [{"from": "free benzaldehyde's C bonded to H, O and C", "eV": {"r²SCAN": -2.68, "RPBE": -2.65, "PBEsol": -2.43}, "initial-state_part_in_r²SCAN_eV": 0.73, "final-state_part_in_r²SCAN_eV": -3.41}], "in_r²SCAN": {"bader_charge_without_and_with_the_hole_e": [0.32, -0.65], "species'_gain_of_bader_electrons_with_the_hole": 0.81, "correction_for_the_hole's_images_already_included_eV": 0.0}}, {"line": "C 1s", "atom": "C3", "which_is": "C in benzaldehyde, bonded to H and 2 C, and to Mo of the surface", "atoms_like_it_with_itself": 2, "bond_lengths_ang": {"H": [1.08], "C": [1.43, 1.46], "surface Mo": [2.21]}, "height_over_the_clean_face's_outermost_heavy_atom_ang": 2.3, "binding_energy_eV": {"r²SCAN": 283.99, "RPBE": 284.01, "PBEsol": 284.1}, "shifts": [{"from": "free benzaldehyde's C bonded to H and 2 C (the mean of 2 such atoms, at 290.75 eV in r²SCAN)", "eV": {"r²SCAN": -2.12, "RPBE": -2.18, "PBEsol": -1.98}, "initial-state_part_in_r²SCAN_eV": 0.74, "final-state_part_in_r²SCAN_eV": -2.86}], "in_r²SCAN": {"bader_charge_without_and_with_the_hole_e": [-0.2, -1.28], "species'_gain_of_bader_electrons_with_the_hole": 0.87, "correction_for_the_hole's_images_already_included_eV": 0.0}}, {"line": "C 1s", "atom": "C4", "which_is": "C in benzaldehyde, bonded to H and 2 C, and to Mo of the surface", "atoms_like_it_with_itself": 3, "bond_lengths_ang": {"H": [1.09], "C": [1.43, 1.45], "surface Mo": [2.53]}, "height_over_the_clean_face's_outermost_heavy_atom_ang": 2.2, "binding_energy_eV": {"r²SCAN": 284.63, "RPBE": 284.61, "PBEsol": 284.72}, "shifts": [{"from": "free benzaldehyde's C bonded to H and 2 C (the one at 290.63 eV in r²SCAN, 1.38 and 1.40 Å from its heavy neighbours)", "eV": {"r²SCAN": -1.38, "RPBE": -1.47, "PBEsol": -1.26}, "initial-state_part_in_r²SCAN_eV": 1.43, "final-state_part_in_r²SCAN_eV": -2.81}], "in_r²SCAN": {"bader_charge_without_and_with_the_hole_e": [-0.22, -1.24], "species'_gain_of_bader_electrons_with_the_hole": 0.83, "range_of_the_like_atoms'_initial-state_shifts_from_this_one_eV": [-0.02, 0.07], "correction_for_the_hole's_images_already_included_eV": 0.0}}, {"line": "C 1s", "atom": "C5", "which_is": "C in benzaldehyde, bonded to 3 C, and to Mo of the surface", "atoms_like_it_with_itself": 1, "bond_lengths_ang": {"C": [1.45, 1.45, 1.45], "surface Mo": [2.17]}, "height_over_the_clean_face's_outermost_heavy_atom_ang": 2.2, "binding_energy_eV": {"r²SCAN": 284.57, "RPBE": 284.55, "PBEsol": 284.68}, "shifts": [{"from": "free benzaldehyde's C bonded to 3 C", "eV": {"r²SCAN": -1.58, "RPBE": -1.66, "PBEsol": -1.46}, "initial-state_part_in_r²SCAN_eV": 1.26, "final-state_part_in_r²SCAN_eV": -2.84}], "in_r²SCAN": {"bader_charge_without_and_with_the_hole_e": [-0.15, -1.25], "species'_gain_of_bader_electrons_with_the_hole": 0.89, "correction_for_the_hole's_images_already_included_eV": 0.0}}, {"line": "Mo 3d5/2", "atom": "Mo6", "which_is": "surface Mo bonded to 10 Mo, and to 2 C of the species", "atoms_like_it_with_itself": 3, "bond_lengths_ang": {"Mo": "2.68 to 3.19", "species C": [2.17, 2.35]}, "height_over_the_clean_face's_outermost_heavy_atom_ang": 0.0, "binding_energy_eV": {"r²SCAN": 227.81, "RPBE": 227.81, "PBEsol": 227.81}, "shifts": [{"from": "the substrate's own line", "eV": {"r²SCAN": -0.08, "RPBE": -0.09, "PBEsol": -0.09}, "initial-state_part_in_r²SCAN_eV": -0.01, "final-state_part_in_r²SCAN_eV": -0.07}], "in_r²SCAN": {"bader_charge_without_and_with_the_hole_e": [0.33, -0.13], "correction_for_the_hole's_images_already_included_eV": 0.0}}, {"line": "Mo 3d5/2", "atom": "Mo7", "which_is": "surface Mo bonded to 10 Mo, and to C of the species", "atoms_like_it_with_itself": 1, "bond_lengths_ang": {"Mo": "2.66 to 3.16", "species C": [2.54]}, "height_over_the_clean_face's_outermost_heavy_atom_ang": 0.0, "binding_energy_eV": {"r²SCAN": 227.72, "RPBE": 227.7, "PBEsol": 227.71}, "shifts": [{"from": "the substrate's own line", "eV": {"r²SCAN": -0.18, "RPBE": -0.2, "PBEsol": -0.19}, "initial-state_part_in_r²SCAN_eV": -0.07, "final-state_part_in_r²SCAN_eV": -0.11}], "in_r²SCAN": {"bader_charge_without_and_with_the_hole_e": [0.09, -0.35], "correction_for_the_hole's_images_already_included_eV": 0.0}}, {"line": "Mo 3d5/2", "atom": "Mo8", "which_is": "surface Mo bonded to 10 Mo, and to O of the species", "atoms_like_it_with_itself": 1, "bond_lengths_ang": {"Mo": "2.69 to 3.23", "species O": [1.98]}, "height_over_the_clean_face's_outermost_heavy_atom_ang": 0.2, "binding_energy_eV": {"r²SCAN": 228.18, "RPBE": 228.13, "PBEsol": 228.13}, "shifts": [{"from": "the substrate's own line", "eV": {"r²SCAN": 0.28, "RPBE": 0.23, "PBEsol": 0.23}, "initial-state_part_in_r²SCAN_eV": 0.41, "final-state_part_in_r²SCAN_eV": -0.13}], "in_r²SCAN": {"bader_charge_without_and_with_the_hole_e": [0.41, -0.03], "correction_for_the_hole's_images_already_included_eV": 0.0}}], "agreement_of_the_functionals": {"shifts_whose_sign_they_agree_on": 7, "shifts_whose_sign_they_disagree_on": 0, "other_shifts_within_0.1_eV_of_zero_in_one_or_more": 1, "their_mean_span": "0.15 eV, or 12% of the shifts' mean size"}, "clean_face's_top_atoms'_binding_energies_in_r²SCAN_eV": ["Mo bonded to 10 Mo, 0.0 Å deep: 227.71", "Mo bonded to 14 Mo, 2.1 Å deep: 228.03"], "structure": {"about": "In Å, with z along the outward normal. The atoms with lines are numbered, and the rest of the species and the slab's nearest atoms follow.", "cell_ang": [[10.891, 0.0, 0.0], [-3.63, 10.268, 0.0], [0.0, 0.0, 20.0]], "atoms": ["O1 0.00 0.00 0.00", "C2 -1.23 -0.55 -0.15", "C3 -3.46 2.55 0.13", "C4 -2.29 1.73 0.03", "C5 -2.40 0.28 0.06", "Mo6 -2.33 0.15 -2.10", "Mo7 -6.01 2.80 -2.11", "Mo8 0.42 0.18 -1.93", "C -4.75 1.92 -0.09", "C -4.90 0.49 0.13", "C -3.73 -0.32 0.03", "H -1.32 -1.61 0.18", "H -1.33 2.14 0.34", "H -3.40 3.51 0.62", "H -5.62 2.53 0.19", "H -5.78 0.11 0.64", "H -3.80 -1.36 0.34", "Mo -5.05 0.20 -2.05", "Mo -3.24 2.78 -2.06", "Mo -1.40 -2.39 -2.12", "Mo -6.86 1.48 -4.26", "Mo -5.05 4.05 -4.26", "Mo -8.67 2.77 -2.14", "Mo -6.85 5.33 -2.13", "Mo -3.27 -1.09 -4.29", "Mo 3.10 0.20 -2.15", "Mo -1.40 1.49 -4.26", "Mo -0.51 2.77 -2.16", "Mo -4.17 -2.38 -2.16", "Mo 1.32 -2.39 -2.14", "Mo -0.53 -1.07 -4.26", "Mo 1.31 1.49 -4.29", "Mo -7.78 4.06 -4.27", "Mo -4.15 1.49 -4.29", "Mo -4.14 5.35 -2.14", "Mo 2.19 -1.06 -4.26"]}, "run_times": ["the ground state of a slab in VASP, in PBEsol and then RPBE and then r²SCAN (78 atoms): 2,389 s on 16 vCPUs (Intel Xeon).", "a core hole of a slab in VASP, in PBEsol and then RPBE and then r²SCAN, 8 runs (78 atoms): 1,557 to 4,255 s each on 16 vCPUs (AMD EPYC, Intel Xeon)."]}